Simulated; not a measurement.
{"formula": "Sr6ZnIn", "space_group": "I4/mmm", "property": "Bader charges", "method": {"name": "r²SCAN, with Bader's analysis of the density", "program": "our DFT code", "known_error": "In our tests on over 100 crystals, our DFT code's and VASP's mean charges of an element differed by 0.01 e in the median, and by about 0.3 e at most, in perchlorates, where our DFT code's match a calculation with all the electrons."}, "notes": ["Sites are numbered by element in the order of the structure's list, and are given only where an element's atoms differ by 0.05 e or more.", "A Bader charge is not an oxidation state: in a salt it's usually smaller, and in an alloy it also counts how the atoms share the space.", "Our own script averages the atoms' charges, and gives any maximum of the density on a bond between two like atoms of a non-metal or metalloid to those atoms.", "Electrons between the atoms, as in an electride, count as an atom's unless the density has a maximum there."], "structure": {"cell": {"a": 5.784, "c": 20.842}, "sites": [["Sr", "4e", 0, 0, 0.2518], ["Sr", "8g", 0, 0.5, 0.0908], ["Zn", "2a", 0, 0, 0], ["In", "2b", 0, 0, 0.5]], "relaxed_in": "r²SCAN", "starting_structure": "a calculated one from the Alexandria database"}, "values": {"mean_charges_e": {"Sr": 0.64, "Zn": -1.62, "In": -2.23}, "charges_of_unlike_sites_e": {"Sr1": -0.21, "Sr2": 1.07}, "mean_basin_volumes_Å3": {"Sr": 39.7, "Zn": 49.8, "In": 60.7}}, "ground_state": {"method": "r²SCAN", "program": "our DFT code", "energy_above_hull_meV_per_atom": 35, "magnetic_order": "none"}, "run_times": {"this_property": ["Our DFT code, r²SCAN single point with Bader charges (8 atoms, 243 k-points): 19 s on 4 vCPUs (AMD EPYC)."]}}